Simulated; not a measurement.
{"formula": "Cr2MnIrN", "space_group": "Pmm2", "property": "magnetic moments under pressure", "method": {"name": "r²SCAN, from cells of slightly less and more volume with the shape and atoms relaxed, at 0 K", "program": "dft", "known_error": "In our tests of r²SCAN on three strongly magnetic metals, the net moment's fall with pressure was within 12% of the measured one in two of them, but three times too small in YFe₂, and in 29 crystals whose d ln m/d ln V was 1 or more, another meta-GGA found no magnetic order in half, and typically differed by a factor of two in the rest."}, "notes": ["r²SCAN can give V, Cr or Mn moments that are too large, or that the real metal lacks, and may then make it far too soft. In one test, on ten metals in which a third or more of the atoms were of those elements and had at least 1 μB, three bulk moduli were 24 to 43% below the measured ones, and the rest within 18%.", "The values leave out spin–orbit coupling.", "The remaining notes are on the crystal's structure and ground state.", "A non-collinear magnetic order, of which none was calculated, may be lower.", "r²SCAN can give a metal moments that are too large, or that the real one lacks, and can choose the wrong order."], "values": {"log_moment_slope_with_log_volume": 1.24, "hydrostatic_bulk_modulus_GPa": 172}, "structure": {"cell": {"a": 3.879, "b": 3.914, "c": 3.956}, "sites": [["Cr", "1a", 0, 0, 0], ["Cr", "1c", 0.5, 0, 0.4691], ["Mn", "1b", 0, 0.5, 0.5285], ["Ir", "1d", 0.5, 0.5, 0.9943], ["N", "1a", 0, 0, 0.5025]], "relaxed_in": "r²SCAN", "starting_structure": "a calculated one from the Alexandria database"}, "ground_state": {"method": "r²SCAN", "program": "dft", "energy_above_hull_meV_per_atom": 132, "magnetic_order": "antiferromagnetic"}, "notes_on_the_results": {"notes": ["With 2% less and more volume (steps of 0.02 in ln V), and the shape and atoms relaxed, in the same magnetic order, the pressure changes by +3.56 and −3.31 GPa, which is a bulk modulus of 172 GPa. Each 1% of volume changes a by 0.34%, b by 0.32% and c by 0.34%.", "The integral of the spin density's size, which is 1.88 μB per atom, changes by −2.59% when squeezed and by +2.38% when stretched, so d ln m/d ln V is 1.24.", "The remaining notes are on the crystal's structure and ground state.", "The crystal's relaxation began in space group P4/mmm with 5 atoms in the primitive cell, and didn't keep that symmetry."]}, "run_times": {"this_property": ["r²SCAN relaxation in a fixed cell, 6 runs (10 atoms, 770 k-points, spin-polarised): from 67 s (5 steps) to 2.5 min (4 steps) on 16 vCPUs, summing to 9.7 min."]}}